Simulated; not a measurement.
{"formula": "Cs2SnBr5Cl", "space_group": "I4mm", "property": "Bader charges", "method": {"name": "r²SCAN+rVV10, with Bader's analysis of the density", "program": "our DFT code", "known_error": "In our tests on over 100 crystals, our DFT code's and VASP's mean charges of an element differed by 0.01 e in the median, and by about 0.3 e at most, in perchlorates, where our DFT code's match a calculation with all the electrons."}, "notes": ["A Bader charge is not an oxidation state: in a salt it's usually smaller, and in an alloy it also counts how the atoms share the space.", "Our own script averages the atoms' charges, and gives any maximum of the density on a bond between two like atoms of a non-metal or metalloid to those atoms.", "The values leave out spin–orbit coupling.", "The remaining notes are on the crystal's structure and ground state.", "The gap of a halide in r²SCAN+rVV10 is typically 25 to 35% too narrow, by our tests."], "structure": {"cell": {"a": 7.563, "c": 10.735}, "sites": [["Cs", "4b", 0, 0.5, 0], ["Sn", "2a", 0, 0, 0.2506], ["Br", "2a", 0, 0, 0.006], ["Br", "8c", 0.2449, 0.2449, 0.2503], ["Cl", "2a", 0, 0, 0.4802]], "relaxed_in": "r²SCAN+rVV10", "starting_structure": "a calculated one from the Alexandria database"}, "values": {"mean_charges_e": {"Cs": 0.86, "Sn": 1.85, "Br": -0.58, "Cl": -0.65}, "mean_basin_volumes_Å3": {"Cs": 37.1, "Sn": 14.1, "Br": 37.0, "Cl": 33.0}}, "ground_state": {"method": "r²SCAN+rVV10", "program": "our DFT code", "energy_above_hull_meV_per_atom": 2, "magnetic_order": "none"}, "run_times": {"this_property": ["Our DFT code, r²SCAN+rVV10 single point with Bader charges (9 atoms, 5×5×5 k-mesh): 29 s on 4 vCPUs (Intel Xeon)."]}}